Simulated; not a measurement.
{"formula": "Ag3RhCl6", "space_group": "P2_1/c", "property": "Bader charges", "method": {"name": "r²SCAN, with Bader's analysis of the density", "program": "our DFT code", "known_error": "In our tests on over 100 crystals, our DFT code's and VASP's mean charges of an element differed by 0.01 e in the median, and by about 0.3 e at most, in perchlorates, where our DFT code's match a calculation with all the electrons."}, "notes": ["A Bader charge is not an oxidation state: in a salt it's usually smaller, and in an alloy it also counts how the atoms share the space.", "Our own script averages the atoms' charges, and gives any maximum of the density on a bond between two like atoms of a non-metal or metalloid to those atoms.", "The remaining notes are on the crystal's structure and ground state.", "r²SCAN puts Cu's and Ag's filled d levels too high, so such a compound's gap is typically 1 to 2 eV too narrow, and can close."], "values": {"mean_charges_e": {"Ag": 0.65, "Rh": 1.01, "Cl": -0.49}, "mean_basin_volumes_Å3": {"Ag": 19.4, "Rh": 13.3, "Cl": 23.6}}, "structure": {"cell": {"a": 6.543, "b": 6.718, "c": 11.736, "beta": 124.37}, "sites": [["Ag", "2a", 0, 0, 0], ["Ag", "4e", 0.2677, 0.0754, 0.742], ["Rh", "2d", 0.5, 0, 0.5], ["Cl", "4e", 0.1453, 0.058, 0.2752], ["Cl", "4e", 0.2645, 0.6732, 0.0622], ["Cl", "4e", 0.4156, 0.2022, 0.0735]], "relaxed_in": "r²SCAN", "starting_structure": "a calculated one from the Alexandria database"}, "ground_state": {"method": "r²SCAN", "program": "our DFT code", "energy_above_hull_meV_per_atom": 14, "magnetic_order": "none"}, "run_times": {"this_property": ["Our DFT code, r²SCAN single point with Bader charges (20 atoms, 96 k-points): 24 s on 16 vCPUs (Intel Xeon)."]}}